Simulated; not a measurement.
{"formula": "Cs2Mo3As3", "space_group": "P-6m2", "property": "surface energy and work function", "of": {"face": "(1 0 -1 0)", "terminations": ["half a plane of Cs, with As at 1.24 Å beneath it as cut", "half a plane of Cs, with Cs at 1.91 Å beneath it as cut"]}, "method": {"name": "r²SCAN+rVV10 on a slab", "program": "dft", "known_error": "In our r²SCAN tests, work functions were 0.2 eV too low on average and up to 0.7 (37 faces of 16 crystals), and five elements' mean surface energies within 21% of measurement; compounds' are untested."}, "notes": ["The surface stress is rough: in our test on one face of a metal, it went from 0.8 to 1.9 N/m with the mesh and the thickness.", "The cut leaves half of one plane on each side, and a face that ends in a whole plane can have very different values.", "The cut breaks 16.8 Cs–As (3.53 to 3.86 Å) bonds per nm², for the two new faces together.", "The slab's two sides differ, so its energy and stress are their means, and any pair of numbers is in the order of the terminations.", "The slab is bare and stoichiometric. A learned potential (PET-OMat) chose its cut and starting positions, from which r²SCAN+rVV10 relaxed it, with its middle held. A reconstruction may have been missed, and no other thickness was tried."], "values": {"mean_surface_energy_J_per_m2": 0.43, "work_function_eV": [1.7, 1.5], "mean_tensile_surface_stress_averaged_over_directions_N_per_m": 0.3, "outer_atoms_move_out_from_slab_middle_A": [{"Cs": 0.0}, {"Cs": -0.05}]}, "structure": {"cell": {"a": 10.752, "c": 4.441}, "sites": [["Cs", "1a", 0, 0, 0], ["Cs", "3k", 0.2052, 0.7948, 0.5], ["Mo", "3j", 0.7552, 0.2448, 0], ["Mo", "3k", 0.5833, 0.4167, 0.5], ["As", "3j", 0.5048, 0.4952, 0], ["As", "3k", 0.8307, 0.1693, 0.5]], "relaxed_in": "r²SCAN+rVV10", "starting_structure": "a calculated one from the Open Quantum Materials Database", "slab": {"atoms": 64, "thickness_A": 18.6, "surface_cell": {"a": 8.88, "b": 10.75, "gamma": 90.0}}}, "ground_state": {"method": "r²SCAN+rVV10", "program": "dft", "energy_above_hull_meV_per_atom": 0, "magnetic_order": "none"}, "notes_on_the_results": {"notes": ["Another cut of this face gives 0.46 J/m², as the mean of its two sides."]}, "run_times": {"this_property": ["The learned potential PET-OMat, first guess at the structure, which DFT may not use (16 atoms): 7 s on 4 vCPUs (AMD EPYC).", "The learned potential PET-OMat, screening and relaxations of candidate slabs, 3 runs (at most 112 atoms): from 67 s (1 face) to 4.7 min (10 faces) on 16 vCPUs (AMD EPYC), summing to 7.9 min.", "r²SCAN+rVV10 relaxation in a fixed cell, 5 runs (cell with vacuum): from 79 s (32 atoms, 18 k-points, 9 steps) to 9.1 min (48 atoms, 18 k-points, 9 steps) on 16 vCPUs, summing to 20 min.", "r²SCAN+rVV10 single point, 9 runs: from 39 s (32 atoms, 39 k-points, cell with vacuum) to 5.0 min (48 atoms, 26 k-points, cell with vacuum) on 16 vCPUs, summing to 17 min.", "Together these used 12 vCPU-hours.", "These runs were for 5 cuts of its faces together."]}}